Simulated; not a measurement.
{"formula": "Ba2InTaO6", "space_group": "Fm-3m", "property": "point defect", "of": {"defect": "N on O's site"}, "method": {"name": "r²SCAN supercell at one k-point, searched from several starting structures in PBEsol, relaxed in VASP, given its energies by single points in our DFT code, corrected for its size, and set against HSE06's band edges", "program": "VASP 6.6.1 for the supercells' structures, with our DFT code for their energies, our DFT code for the band edges and the permittivity, and pydefect 0.10.1 for the correction", "known_error": "Twenty-four acceptors' levels were 0.26 eV from measured ones on average, and mostly too deep; formation energies were 0.5 eV off for Schottky and Frenkel pairs, nearly all in halides, and a like calculation of neutral oxygen vacancies was 0.8 eV off. All those tests but the oxygen vacancies' had VASP's energies for the supercells, and not our DFT code's. The cells weren't relaxed again in our DFT code, which would usually change the energies only slightly. A capture's relaxation and emission peak are more sensitive to that."}, "notes": ["Each charge's spin was chosen at a k-point that splits degenerate levels, and in PBEsol unless another came close there, so a higher one may be the true one. Only the nearest neighbours are listed, so longer bonds may be left out. In such a compound of Ta, HSE06's gap may be too wide as well as too narrow, and the levels' depths err with it. The edges' error also passes into the formation energies of charged states, and of those with a shallow or localised carrier.", "The remaining notes are on the crystal's structure and ground state.", "In a wide-gap oxide of Ti, V, Nb, Ta, Mo or W, the gap in r²SCAN is typically 0 to 15% below the measured edge of absorption, by our tests."], "values": {"host_band_gap_eV": 5.88, "stable_charges": [3, 2, 0, -1], "further_charges_may_be_stable": true, "transition_levels": [{"charges": "+3/+2", "above_valence_band_eV": 0.81, "below_conduction_band_eV": 5.07}, {"charges": "+2/0", "above_valence_band_eV": 1.49, "below_conduction_band_eV": 4.39}, {"charges": "0/-1", "above_valence_band_eV": 1.96, "below_conduction_band_eV": 3.92}], "formation_energy_with_fermi_level_at_valence_band_top_eV": {"+3": -1.13, "+2": -0.33, "+1": 1.17, "0": 2.66, "-1": 4.62}, "formation_energy_with_fermi_level_in_mid_gap_eV": 1.68, "growth_for_these_energies": {"favours_the_defect": "most", "chemical_potentials_from_elements_at_0_K_eV": {"N": -1.03, "O": -3.64}, "in_equilibrium_with": ["N₂ gas at 1000 K and 1 bar", "solid Ba₅Ta₄O₁₅ from the Materials Project", "solid BaIn₄ from the Materials Project", "solid Ba₄Ta₂O₉ from the Materials Project"]}, "unpaired_electrons": {"+3": 2, "+2": 1, "0": 1, "-1": 0}, "capture_of_a_carrier": {"charge_before": 0, "captures": "electron", "zero_phonon_line_eV": 3.92, "relaxation_energy_eV": 1.19, "mean_phonon_energy_meV": 49, "huang_rhys_factor": null, "classical_barrier_to_nonradiative_capture_eV": null, "emission_peak_if_radiative_eV": 2.73, "emission_width_at_300_K_eV": 0.66}}, "structure": {"cell": {"a": 8.305}, "sites": [["Ba", "8c", 0.25, 0.25, 0.25], ["In", "4a", 0, 0, 0], ["Ta", "4b", 0.5, 0.5, 0.5], ["O", "24e", 0.2604, 0, 0]], "relaxed_in": "r²SCAN", "starting_structure": "a calculated one from the Materials Project"}, "ground_state": {"method": "r²SCAN", "program": "our DFT code", "energy_above_hull_meV_per_atom": 0, "magnetic_order": "none"}, "notes_on_the_results": {"notes": ["Charges from +3 to −1 were calculated, in a supercell of 60 atoms whose images lie 10.2 Å apart. There, at one mean-value k-point, away from Γ, VASP relaxed 22 defect structures with PBEsol, and then, with r²SCAN, the best at each charge that the defect held. A relaxation stops, often at its first step in the second functional, once it is predicted to gain under 4 meV more in the first or 8 meV in the second, and that gain is counted. One that runs out of steps may have up to 50 meV left. The size correction (after Kumagai and Oba) uses a static permittivity of 26.", "Aligned by the mean electrostatic potential, HSE06's valence-band top lies 0.76 eV below r²SCAN's, and its conduction-band bottom 0.33 eV above r²SCAN's, whose gap is 4.79 eV with the supercell's settings. These values leave out spin–orbit coupling, which narrows the ground state's gap by 0.05 eV. Unless it is said below, a deep level stays put while those edges move, so its depth changes by that edge's shift.", "The formation energies and levels are from single points in our DFT code with r²SCAN, at the same k-point, on the structures that VASP relaxed: the perfect cell's and the defect's at charges of +3, +2, +1, 0 and −1. The elements' energies are our DFT code's too, as the chemical potentials are. The structures, the spins, the orbitals that decide which states count and the relaxation that follows a capture are VASP's. So are r²SCAN's own gap and band edges above, and the energy by which the perfect crystal traps a carrier, which therefore compares only roughly with the energies here.", "The level (+2/0) takes more than one electron at once, but there the charge +1 lies 0.01 eV higher, so near that a negative U isn't shown.", "At a charge of −1, it has 1 Ta at 1.88 Å and 1 In at 2.12 Å, where O had 1 Ta at 1.99 Å and 1 In at 2.16 Å. At a charge of 0, with one unpaired electron and 70% of the atoms' spin on one N, it has 1 Ta at 2.07 Å, 1 In at 2.15 Å and 3 Ba at 2.90 to 2.96 Å, where O had 1 Ta at 1.99 Å, 1 In at 2.16 Å and 3 Ba at 2.94 Å. At a charge of +2, with one unpaired electron and 85% of the atoms' spin on one N and one O, it has 1 O at 1.38 Å, 1 Ta at 2.16 Å and 1 In at 2.24 Å, where O had 1 Ta at 1.99 Å and 1 In at 2.16 Å, and one O atom has moved 1.5 Å towards the defect's site. At a charge of +3, with two unpaired electrons and 77% of the atoms' spin on one N and one O, it has 1 O at 1.29 Å and 1 In at 2.28 Å, where O had 1 Ta at 1.99 Å and 1 In at 2.16 Å (of which 1 Ta is now 2.28 Å away), and one O atom has moved 1.6 Å towards the defect's site.", "At a charge of 0 the defect can capture an electron from the conduction-band bottom, which frees 3.92 eV. The atoms then move, by 3.1 amu^½ Å in mass-weighted distance, and give 1.19 eV to phonons, so the emission peaks at 2.73 eV. Of that relaxation, 0.37 eV is the correction for the cell's size, mostly for the ions' polarisation beyond it. The motion and its forces are only those within the cell. By the forces that set off that motion, the phonons' mean energy is 49 meV. That makes the band 0.57 eV wide at half its height in the cold, and 0.66 eV at 300 K. The classical barrier to capture and the Huang–Rhys factor are too sensitive to the small forces that were left on the initial structure to be given. Any error in HSE06's gap passes into these energies. Stiff modes rule the phonons' mean energy, so a Huang–Rhys factor made from it would be a lower bound. The electron is taken from its band's edge, though by this method it first traps itself in this crystal, by 0.62 eV, which would lower the zero-phonon line by as much. In our tests in GaN, this method's emission peaks were 0.15 to 0.9 eV too low.", "N₂ and O₂ are taken as no richer than at 1000 K and 1 bar, and all else is at 0 K. With the Fermi level less than 0.38 eV above the valence-band top, or less than 1.26 eV below the conduction-band bottom, its energy is below zero, so it would form until it had pushed the Fermi level back."]}, "run_times": {"this_property": ["Our DFT code, HSE06 single point with band energies (10 atoms, 4×4×4 k-mesh, bands at 1 k-point): 33 s on 16 vCPUs (Intel Xeon).", "Our DFT code, r²SCAN single point with band energies (10 atoms, 5×5×5 k-mesh, bands at 4 k-points): 6 s on 4 vCPUs (Intel Xeon).", "Our DFT code, r²SCAN DFPT Γ-point phonons, permittivity and Born charges with their ground state (10 atoms, 4×4×4 k-mesh, further k-points of its own for the field's response): 30 s on 4 vCPUs (AMD EPYC).", "pydefect, finite-size charge corrections, 26 runs: 2 to 3 s each on 4 vCPUs, summing to 58 s.", "Our DFT code, r²SCAN single point, 6 runs (60 atoms, 1 k-point): from 20 s to 49 s (spin-polarised, charged cell) on 4 vCPUs (Intel Xeon), summing to 3.8 min.", "Its runs, timed or not, include those on the perfect crystal, and any on an element, but not those behind its hull of competing phases."]}}